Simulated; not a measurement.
{"formula": "Sc2MnFeSi2C", "space_group": "Cm", "property": "plasma frequency and Fermi velocity", "method": {"name": "r²SCAN", "program": "The DFT code and BoltzTraP2 26.3.1", "known_error": "In our tests on 28 metals, its plasma frequencies missed the measured ones by 13% in the median and were mostly too high, most of all in the magnets Fe and FeSn, at 1.7 and 2.6 times the measured."}, "notes": ["BoltzTraP2 interpolated the bands from 750 irreducible k-points. The sums over the Fermi surface are at 300 K, without spin–orbit coupling. The plasma frequency is Drude's, unscreened. All electrons are taken to have one mean free path λ, which isn't calculated. Correlations that make electrons heavier are left out.", "These are the figures of the magnetic order that is given, and can change much with that order.", "The remaining notes are on the crystal's structure and ground state.", "r²SCAN puts the magnetic metals Cr, Fe and Co too low in energy beside many of their compounds, so one that has been made can seem unstable, most of all where that element is among its competing phases.", "r²SCAN can give a metal moments that are too large, or that the real one lacks, and can choose the wrong order."], "values": {"plasma_frequency_eV": 1.84, "rms_fermi_velocity_1e5_m_per_s": 2.18, "resistivity_times_mean_free_path_1e-16_ohm_m2": 33.7, "lowest_plasma_frequency_eV": 1.24, "highest_plasma_frequency_eV": 2.47, "resistivity_times_mean_free_path_along_best_axis_1e-16_ohm_m2": 20.1, "resistivity_times_mean_free_path_along_worst_axis_1e-16_ohm_m2": 66.0}, "structure": {"cell": {"a": 10.338, "b": 3.587, "c": 6.615, "beta": 126.44}, "sites": [["Sc", "2a", 0, 0, 0], ["Sc", "2a", 0.1321, 0, 0.5691], ["Mn", "2a", 0.3628, 0, 0.1994], ["Fe", "2a", 0.7689, 0, 0.3704], ["Si", "2a", 0.4231, 0, 0.6117], ["Si", "2a", 0.7051, 0, 0.9545], ["C", "2a", 0.5659, 0, 0.2854]], "relaxed_in": "r²SCAN", "starting_structure": "a calculated one from the Open Quantum Materials Database"}, "ground_state": {"method": "r²SCAN", "program": "dft", "energy_above_hull_meV_per_atom": 5, "magnetic_order": "antiferromagnetic"}, "notes_on_the_results": {"notes": ["The plasma frequency is 2.47 eV along b, 1.60 at 4° from the normal to the bc plane and 1.24 at 4° from c, with a root mean square of 1.84. On their own k-mesh, these sums have 0.39 states per eV and atom at the Fermi level.", "The resistivity times λ is 20.1 × 10⁻¹⁶ Ω m² along b, 41.5 at 5° from the normal to the bc plane and 66.0 at 5° from c, with a harmonic mean of 33.7."]}, "run_times": {"this_property": ["r²SCAN single point with band energies, 6 runs (14 atoms, 576 k-points, spin-polarised): from 47 s (bands at 105 k-points) to 92 s (bands at 320 k-points) on 16 vCPUs (AMD EPYC), summing to 7.4 min.", "BoltzTraP2, band interpolation and Boltzmann transport, 3 runs (14 atoms, 14 bands): from 4 s (290 irreducible k-points) to 8 s (750 irreducible k-points) on 4 vCPUs (AMD EPYC), summing to 17 s.", "Together these used 2.0 vCPU-hours."]}}